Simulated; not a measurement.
{"formula": "CuMnGaSe3", "space_group": "Cm", "property": "piezoelectric response", "method": {"name": "r²SCAN, from the Berry phases and stresses of strained cells, the Born charges and the vibrations at Γ, at 0 K, with those charges from Berry phases, and with the electronic permittivity in PBEsol+U (U = 3.9 eV on Mn), in its magnetic order and averaged over that order's domains", "program": "dft", "known_error": "In our tests of r²SCAN on three crystals like wurtzite, d₃₃ was 2 to 20% from the measured one, and a soft crystal's coefficients, or those whose electrons' and atoms' parts largely cancel, can be much further off; none of those tests was on a magnet."}, "notes": ["The coefficients are the independent ones of one structural domain, in Voigt's notation, with x along a and y in the plane of a and b. e is for a held strain, and d for a free crystal. Both change sign in the inverted crystal.", "The remaining notes are on the crystal's structure and ground state.", "r²SCAN can choose the wrong magnetic order, or give one to a crystal that really has none."], "caution": "Some of these results are doubtful; see the notes after them.", "values": {"largest_longitudinal_e_C_per_m2": null, "largest_longitudinal_d_pC_per_N": null, "largest_shear_d_pC_per_N": null, "size_of_hydrostatic_d_pC_per_N": null, "largest_longitudinal_g_mV_m_per_N": null, "largest_thickness_coupling_k2_percent": null, "largest_shear_thickness_coupling_k2_percent": null, "largest_clamped_film_e31f_C_per_m2": null, "largest_harvesting_figure_GPa": null, "e_C_per_m2": null, "d_pC_per_N": null}, "structure": {"cell": {"a": 13.312, "b": 3.984, "c": 5.724, "beta": 115.42}, "sites": [["Cu", "2a", 0, 0, 0], ["Mn", "2a", 0.3331, 0, 0.3249], ["Ga", "2a", 0.6611, 0, 0.6381], ["Se", "2a", 0.1585, 0, 0.8938], ["Se", "2a", 0.5013, 0, 0.2332], ["Se", "2a", 0.8334, 0, 0.5933]], "relaxed_in": "r²SCAN", "starting_structure": "a calculated one, made by putting other elements into a structure from the Materials Project or the Crystallography Open Database and relaxing it with the learned potential PET-OMat"}, "ground_state": {"method": "r²SCAN", "program": "dft", "energy_above_hull_meV_per_atom": 22, "magnetic_order": "antiferromagnetic"}, "notes_on_the_results": {"notes": ["Perturbation theory here doesn't take r²SCAN with spin, so the electronic permittivity, on which k² and g rest in part, is PBEsol+U's. HSE06 gave no electronic permittivity. The response to a field didn't converge with the k-points of our usual mesh, and no finer one was run. So PBEsol stood in for HSE06, with a U of 3.9 eV on Mn. In our tests PBEsol+U's value was 8 to 34% above HSE06's in seven magnets, and 81% in one with a narrow gap, so it doesn't compare well with another crystal's in HSE06.", "The numbers that follow are only as calculated, and are too unsure to count as results. In PBEsol+U the least direct gap is only 0.28 eV, under our limit of 0.3 eV, below which the response to a field may not be converged.", "Piezoelectric stress coefficients, with x along a and y in the plane of a and b: e₁₁ = 0.02, e₁₂ = −0.04, e₁₃ = 0.00, e₁₅ = 0.04, e₂₄ = −0.01, e₂₆ = −0.04, e₃₁ = 0.06, e₃₂ = −0.10, e₃₃ = −0.08 and e₃₅ = −0.02 C/m².", "Elastic constants, with the atoms free and no field: C₁₁ = 105, C₁₂ = 36.8, C₁₃ = 48.7, C₂₂ = 96.4, C₂₃ = 48.2, C₃₃ = 94.7, C₄₄ = 29.1, C₅₅ = 25.4, C₆₆ = 16.1, C₁₅ = −3.1, C₂₅ = −6.9, C₃₅ = 9.9 and C₄₆ = −6.0 GPa.", "The longitudinal e is largest in size along (x, y, z) = (0.10, 0.34, 0.93), at −0.09 C/m². Of that, +0.13 comes from the electrons with the atoms held, and −0.22 from the atoms' shifts, to which the vibration at 261 cm⁻¹ (52% Ga and 46% Se, by kinetic energy) gives −0.19.", "A plate's most nearly longitudinal thickness vibration has a coupling k² of up to 0.1%, with the plate's normal along (x, y, z) = (0.01, 0.00, 1.00). Along it, the static permittivity with the cell held is 11.7, and the stiffness against stretching is 95 GPa. A shear thickness vibration's k² is up to 0.2%, with the normal along (x, y, z) = (0.56, 0.00, 0.83). Its motion is along (x, y, z) = (0.84, 0.00, −0.55), with an e of 0.06 C/m² in size and a stiffness at zero field of 20.9 GPa. The static permittivity along that normal is 11.5.", "In a film that its substrate holds in the plane, the transverse coefficient e₃₁,f, which is the charge on its faces for a stretch in the plane, is up to 0.11 C/m² in size, with the film's normal along (x, y, z) = (0.13, 0.00, 0.99). With that normal, e₃₁,f is +0.11 C/m² for a stretch along (x, y, z) = (0.99, 0.00, −0.13), against −0.06 for one across that. Of the +0.11, −0.04 comes from the electrons with the atoms held, and +0.15 from the atoms' shifts, to which the vibration at 212 cm⁻¹ (50% Mn and 43% Se, by kinetic energy) gives +0.30. The harvesting figure e₃₁,f²/ε is up to 0.12 GPa, with the normal along (x, y, z) = (0.13, 0.00, 0.99), where the film's relative permittivity is 11.7.", "In size, the largest longitudinal d is 1.4 pC/N, along (x, y, z) = (0.27, 0.78, 0.56). The largest voltage coefficient g of a plate with electrodes on its faces, which is d over the free crystal's permittivity, both along its normal, is 12.8 mV m/N, along (x, y, z) = (0.92, 0.00, 0.40). The largest shear coefficient of any cut is 2.9 pC/N in size, with the field along b, and the shear in a plane that contains the field. The hydrostatic coefficient, which is the polarisation that an equal pressure on all sides gives, is 0.7 pC/N in size.", "A comparison in PBEsol, with a U of 3.9 eV on Mn, on the crystal relaxed again, gave no result. In PBEsol+U the least direct gap is only 0.27 eV, under our limit of 0.3 eV, below which the response to a field may not be converged. That relaxation, and any run in PBEsol with phonons or Berry phases, count in this record's times, but not in its values.", "The remaining notes are on the crystal's structure and ground state.", "Without a U, the gap in r²SCAN of a compound with moments on an open d shell can be several times too narrow."]}, "run_times": {"this_property": ["r²SCAN finite-difference Γ-point phonons with their ground state (12 atoms, 160 k-points, spin-polarised): 14 min on 16 vCPUs (AMD EPYC).", "r²SCAN single point with Berry-phase polarisation, 50 runs (12 atoms, spin-polarised): from 44 s to 99 s (both of those: 210 k-points) on 16 vCPUs (AMD EPYC), summing to 54 min.", "HSE06 single point (12 atoms, 48 k-points, spin-polarised): 97 s on 16 vCPUs (AMD EPYC).", "HSE06 DFPT permittivity and Born charges with their ground state (12 atoms, 48 k-points, spin-polarised): 40 min on 32 vCPUs (AMD EPYC).", "PBEsol+U single point, 6 runs (12 atoms, spin-polarised): from 11 s (24 k-points, light settings) to 26 s (48 k-points) on 4 vCPUs (AMD EPYC), summing to 1.7 min.", "PBEsol+U single point, 3 runs (12 atoms, spin-polarised): from 22 s to 32 s (both of those: 160 k-points) on 16 vCPUs (AMD EPYC), summing to 80 s.", "PBEsol+U search for the lowest filling of the orbitals, 3 runs (12 atoms, 12 k-points, spin-polarised, light settings): 11 to 22 s each on 4 vCPUs (AMD EPYC), summing to 45 s.", "PBEsol+U single point with band energies, 4 runs (12 atoms, 160 k-points, spin-polarised): from 22 s (bands at 14 k-points) to 64 s (bands at 245 k-points) on 16 vCPUs (AMD EPYC), summing to 2.8 min.", "PBEsol+U DFPT permittivity and Born charges with their ground state (12 atoms, 160 k-points, further k-points of its own for the field's response, spin-polarised): 6.5 min on 16 vCPUs (AMD EPYC).", "PBEsol+U relaxation (12 atoms, 80 k-points, spin-polarised, 6 steps): 39 s on 16 vCPUs (AMD EPYC).", "Together these used 43 vCPU-hours."]}}